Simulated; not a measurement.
{"step": "BH2OC(CF3)(CHC(CF3)(O))* → BHOC(CF3)(CHC(CF3)(O))* + H*", "face": "Rh(100)", "about": "Part of a network of reactions for the thermal atomic layer deposition of Rh on itself. The slab was cut from the crystal at rev-vdW-DF2's lattice (a = 3.811 Å), and is 7.6 Å thick, with its lowest 60% of atoms held. In rev-vdW-DF2 its surface energy is 14% above that of the lowest face that was tried, (111). In rev-vdW-DF2's tests of this slab with Cl, CO and an adatom, a finer k-mesh than the energies' moved an energy of adsorption by up to 0.01 eV (0.6%), a wider cell (where the site was the same) by 0.007 eV (0.4%), and more held layers by 0.02 eV (1.1%), where the percentages are of those energies' mean size.", "method": "Plane-wave PAW DFT in our DFT code. rev-vdW-DF2 made the structures and vibrations, from starts that learned potentials proposed, and r²SCAN+rVV10, optB88-vdW and RPBE are single points on those structures. optB88-vdW is close kin to rev-vdW-DF2, so their agreement shows little, and RPBE has no dispersion, so it binds large fragments too weakly. A star marks what is adsorbed. Each fragment is alone in its cell on a clean face, where a film that grows is crowded and rough. Energies are electronic, with no zero-point energy unless they say so. The slab is Rh125, with its lowest 75 atoms held, in a cell of 1.82 nm² by 25 Å, with a dipole correction. Its k-mesh is 2×2 shifted for structures and 3×3 shifted for energies, which are extrapolated from a Gaussian smearing of 0.2 eV. Each energy had a search for lower electronic states. rev-vdW-DF2's also tested for a magnet, and the other methods have spin only where it found one. Wavenumbers are with the slab held still, so by the reduced mass the stretch of a bond to one of its atoms is too low, by up to about half where that atom is much the lighter. Reactants and products are each at their lowest found, and apart, from runs that aren't among those timed here. Free molecules and solids were relaxed in rev-vdW-DF2 too, in cells and meshes of their own, and each method has one cutoff for them and the slab. Atoms count as bonded within 1.22 times the sum of their covalent radii plus 0.1 Å, and hollows of different stacking aren't told apart.", "search": "The learned potential PET-MAD began 18 scans and 40 guesses with the bonds half made, and refined the lowest, which it also tried at 24 other places. Another learned potential climbed from 32 copies of the lowest tops. DFT tried 2 of the lowest paths, and a lower one may exist. Moves between sites and conformers are taken to be faster than the step. One calculator jumped between all these structures, which is the likely cause of any warning on its trajectory's energy.", "known_errors": ["Against 15 barriers of small molecules on Ru, Rh, Ir and NiAl, derived from measurements (three are those of functionals that match molecular beams, one of them RPBE), the mean absolute error was 0.41 eV (46% of the mean size) in rev-vdW-DF2, 0.50 (55%) in r²SCAN+rVV10, 0.35 (39%) in optB88-vdW and 0.16 (18%) in RPBE. On average rev-vdW-DF2 put the 7 from the gas 0.56 eV (77%) too low, the 5 splittings on the surface 0.29 eV (31%) too low and the 3 recombinations 0.28 eV (22%) too high. In rev-vdW-DF2, 29 differences between them of over 0.2 eV (0.87 on average) were 58% off, and 86% had the right sign. So rev-vdW-DF2 missed our pass mark (0.2 eV and 25%, with differences under 50% off and 85% right in sign). RPBE met it. Trends between faces are barely tested. No measured case had a halogen, a precursor or a large ligand, or was on Mo or a silicide.", "A random 162 steps were searched again on PET-MAD alone, about three times as hard and from another seed. In rev-vdW-DF2 its top was over 0.1 eV lower (about 14% of a typical barrier) in 24, and that much higher in 11. Only 10 of the lower ones were converged saddles that lead to the products, and those were at most 0.5 eV lower.", "As a test of the program alone, VASP made r²SCAN+rVV10 single points on the same structures for 1099 steps of smaller fragments without spin. Its barriers differed from our DFT code's by a mean 0.004 eV (0.6% of their mean size), and by at most 0.03."], "outcome": "The top is a saddle that was converged on DFT's forces, with a negative curvature along its mode. DFT relaxations from its two sides gave the structures before and after it. Those could stop at 0.05 eV/Å, so either may be a shelf and no true minimum.", "top_above_the_reactants_eV": {"rev-vdW-DF2": 0.01, "r²SCAN+rVV10": 0.0, "optB88-vdW": 0.01, "RPBE": 0.01, "range": "0.01 eV, of values near zero (0.01 eV without RPBE)"}, "top_above_the_free_molecule_eV": {"rev-vdW-DF2": -2.54, "r²SCAN+rVV10": -3.3, "optB88-vdW": -2.52, "RPBE": -0.37, "range": "2.93 eV, 134% of their mean size (0.78 eV without RPBE)", "signs": "agree"}, "reaction_energy_eV": {"rev-vdW-DF2": -0.49, "r²SCAN+rVV10": -0.61, "optB88-vdW": -0.33, "RPBE": -0.44, "range": "0.28 eV, 60% of their mean size (0.28 eV without RPBE)", "signs": "agree"}, "rates": {"about": "By transition-state theory, at kT/h over the highest in free energy of the top and the two sides, with no tunnelling, diffusion or count of equivalent paths. Where two fragments meet, a constant is per site, and is to be multiplied by both coverages. The adsorbate's atoms vibrate harmonically on a rigid slab, with imaginary modes and those under 50 cm⁻¹ raised to that, which understates the entropy of what is loosely bound.", "°C": [200, 300, 400], "forward": "In every method its free energy only falls, so it's at the theory's ceiling of kT/h, about 1e13 per s.", "backward": {"rev-vdW-DF2_zero_point_change_to_the_top_eV": 0.08, "rev-vdW-DF2_prefactor_over_the_top_at_300_°C_per_s": "1.4e+13", "log10_rate_constant_per_s": {"rev-vdW-DF2": [6.7, 7.9, 8.7], "r²SCAN+rVV10": [5.4, 6.8, 7.8], "optB88-vdW": [8.4, 9.3, 9.9], "RPBE": [7.2, 8.3, 9.1], "range": [3.0, 2.5, 2.1], "range_without_RPBE": [3.0, 2.5, 2.1]}}, "from_the_gas": {"about": "Of an ideal gas that is trapped at every collision, and then either leaves or takes this step, on 15 sites a nm².", "collisions_per_site_and_s_at_10_Pa": [5400.0, 4900.0, 4600.0], "log10_chance_per_collision": {"rev-vdW-DF2": [0.0, 0.0, 0.0], "r²SCAN+rVV10": [0.0, 0.0, 0.0], "optB88-vdW": [0.0, 0.0, 0.0], "RPBE": [-0.7, -1.4, -1.8], "range": [0.7, 1.4, 1.8], "range_without_RPBE": [0.0, 0.0, 0.0]}}}, "in_rev-vdW-DF2": {"apart": {"BH2OC(CF3)(CHC(CF3)(O))*": "B to 2 Rh; H to 1 Rh; C to 1 Rh (×3); O to 2 Rh", "BHOC(CF3)(CHC(CF3)(O))*": "B to 4 Rh; H to 2 Rh; C to 1 Rh (×3); O to 2 Rh", "H*": "H to 2 Rh"}, "along_the_path": {"before": {"eV_against_the_top_on_the_structures_mesh": -0.01, "parting_B1–H2_Å": 1.5, "bonded": "B to 2 Rh; H to 1 Rh; C to 1 Rh (×3); O to 2 Rh"}, "top": {"eV_against_the_top_on_the_structures_mesh": 0.0, "parting_B1–H2_Å": 1.73, "bonded": "B to 2 Rh; H to 1 Rh; C to 1 Rh (×3); O to 2 Rh"}, "after": {"eV_against_the_top_on_the_structures_mesh": -0.27, "parting_B1–H2_Å": 2.75, "bonded": "B to 2 Rh; H to 2 Rh; C to 1 Rh (×3); O to 2 Rh"}}, "at_the_top": {"bonds_to_the_slab_Å": {"B1–Rh(s)": [2.15, 2.29], "H2–Rh(s)": [1.61], "C5–Rh(s)": [2.11], "C6–Rh(s)": [2.13], "C8–Rh(s)": [2.19], "O9–Rh(s)": [2.11, 2.16]}, "own_bonds_Å": {"B1–H3": 1.21, "B1–O4": 1.39, "O4–C5": 1.41, "C5–C6": 1.5, "C6–C8": 1.47, "C8–O9": 1.33, "C8–C10": 1.54, "C10–F11": 1.35, "C10–F12": 1.36, "C10–F13": 1.36, "C5–C14": 1.55, "C14–F15": 1.35, "C14–F16": 1.36, "C14–F17": 1.35}, "bader_charge_e": -0.74, "bader_charges_e": {"B1": 1.41, "O4": -1.26, "C5": 0.44, "C6": -0.08, "C8": 0.58, "O9": -0.98, "C10": 1.76, "F11": -0.64, "F12": -0.61, "F13": -0.64, "C14": 1.75, "F15": -0.64, "F16": -0.61, "F17": -0.64}, "work_function_eV": {"clean": 5.37, "with_it": 5.63}, "d_band_centre_of_the_bonded_atoms_when_clean_eV": -1.69, "largest_move_of_a_slab_atom_Å": 0.15, "wavenumbers_cm-1": "343i 47 50 53 64 69 82 118 143 167 190 208 210 254 285 324 337 358 384 417 439 460 474 493 509 539 554 587 646 666 687 707 753 789 895 929 976 1012 1052 1065 1080 1101 1116 1125 1180 1191 1275 1333 1897 2457 2985", "structure_Å": "B1 0.00 0.00 1.83; H2 -1.69 0.29 1.64; H3 0.01 -1.01 2.50; O4 0.63 1.07 2.46; C5 0.74 2.42 2.08; C6 -0.62 3.06 2.02; H7 -1.36 2.53 2.63; C8 -0.85 4.51 2.04; O9 0.02 5.44 1.66; C10 -1.80 5.00 3.15; F11 -2.11 6.30 3.03; F12 -1.21 4.82 4.36; F13 -2.96 4.29 3.16; C14 1.76 2.97 3.10; F15 2.04 4.28 2.93; F16 1.28 2.83 4.36; F17 2.93 2.29 3.04; Rh(s) 1.39 -0.06 0.00; Rh(s) -1.29 -0.03 0.11; Rh(s) 1.38 2.63 0.08; Rh(s) -1.30 2.68 0.04; Rh(s) -1.41 5.37 0.11; Rh(s) 1.47 5.34 0.06"}}, "notes": ["Whatever has over nine atoms other than H is in a wider cell than the rest. Each energy is taken against its own cell's clean slab.", "No barrier was sought between the gas and its adsorbed state."], "run_times": ["a search for a fragment's poses with the learned potential PET-MAD (142 atoms): 2,905 s on 16 vCPUs (Intel Xeon).", "a search for a step's saddles with the learned potential PET-MAD (142 atoms): 2,360 s on 16 vCPUs (Intel Xeon).", "rev-vdW-DF2 search for a saddle and its ends in our DFT code, with the learned potential PET-MAD choosing the steps (142 atoms): 6,245 s on 16 vCPUs (Intel Xeon).", "rev-vdW-DF2 relaxation of a slab in our DFT code (125 atoms): 209 s on 16 vCPUs (Intel Xeon).", "a run of our DFT code that needed more memory, 2 runs (125 to 142 atoms): 246 to 912 s each on 16 vCPUs (AMD EPYC, Intel Xeon).", "rev-vdW-DF2 single point on a slab in our DFT code, with a search for lower electronic states, 2 runs (125 to 142 atoms): 769 to 1,073 s each on 32 vCPUs (Intel Xeon).", "r²SCAN+rVV10 single point on a slab in our DFT code, with a search for lower electronic states, 2 runs (125 to 142 atoms): 475 to 561 s each on 16 vCPUs (AMD EPYC, Intel Xeon).", "optB88-vdW single point on a slab in our DFT code, with a search for lower electronic states, 2 runs (125 to 142 atoms): 151 to 291 s each on 16 vCPUs (AMD EPYC, Intel Xeon).", "RPBE single point on a slab in our DFT code, with a search for lower electronic states, 2 runs (125 to 142 atoms): 193 to 285 s each on 16 vCPUs (AMD EPYC, Intel Xeon).", "rev-vdW-DF2 single point on a slab in our DFT code, with a search for lower electronic states (125 atoms): 210 s on 16 vCPUs (Intel Xeon).", "searches for saddles and their ends with a learned potential, and not DFT (142 atoms): 39 s on one shared H100.", "rev-vdW-DF2 force constants of an adsorbate by finite differences in our DFT code, 3 runs (142 atoms): 1,476 to 2,022 s each on 16 vCPUs (AMD EPYC)."]}